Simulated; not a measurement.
{"formula": "CaLaPtAu", "space_group": "F-43m", "property": "Mössbauer parameters", "of": {"nucleus": "197Au"}, "method": {"name": "r²SCAN", "program": "dft", "known_error": "In our tests on ten salts, and no alloy, its splittings missed the measured ones by 0.4 mm/s on average, and by as much where they were small."}, "notes": ["The parameters are for atoms at rest. They are calculated with harder PAW data than usual. Velocities are for the γ ray of 77.3 keV.", "The line was fitted to shifts from −1.47 to +2.45 mm/s, so one outside that range may be further off.", "The values leave out spin–orbit coupling."], "structure": {"cell": {"a": 7.259}, "sites": [["Ca", "4a", 0, 0, 0], ["La", "4b", 0.5, 0.5, 0.5], ["Pt", "4c", 0.25, 0.25, 0.25], ["Au", "4d", 0.75, 0.75, 0.75]], "relaxed_in": "r²SCAN", "starting_structure": "a calculated one from the Alexandria database"}, "values": {"sites": {"Au": {"isomer_shift_mm_per_s": null, "quadrupole_splitting_mm_per_s": 0}}}, "ground_state": {"method": "r²SCAN", "program": "dft", "energy_above_hull_meV_per_atom": 91, "magnetic_order": "none"}, "notes_on_the_results": {"notes": ["At Au the isomer shift comes out as +7.27 mm/s.", "By Löwdin's projections, Au's d orbitals hold 9.63 electrons. These counts move charge from anions to cations, so they compare only between sites with like neighbours, and to about 0.03 electron.", "The isomer shift is against a source in Pt, from the density at the nucleus by a straight line that is fitted to the measured shifts of 12 sites. It misses those by nearly a fifth of their range, so the shift isn't given as a value."]}, "run_times": {"this_property": ["r²SCAN single point with electric field gradients, 2 runs (4 atoms, 800 eV cutoff): 76 s (16×16×16 k-mesh) and 2.6 min (22×22×22 k-mesh) on 4 vCPUs (Intel Xeon).", "r²SCAN single point (4 atoms, 13×13×13 k-mesh): 11 s on 4 vCPUs (Intel Xeon).", "Together these used 16 vCPU-minutes."]}}